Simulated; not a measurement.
{"formula": "Y8Ag2In", "space_group": "C2/m", "property": "magnetic ordering temperature, exchange couplings and magnons", "method": {"name": "r²SCAN linear response, with a classical Monte Carlo", "program": "The DFT code and UppASD 6.0.2"}, "notes": ["These values belong to the calculated collinear order, which may well not be the real one, and another order would have others.", "The spins are turned slightly, with all the electrons free to relax, and the energy is mapped on E = −Σ J e·e over pairs of unit vectors, so a positive J favours parallel spins.", "The model leaves out anisotropy, which can hold a collinear order against a small gain.", "The Curie–Weiss temperature is much rougher than an ordering temperature, and can have the wrong sign where couplings compete.", "A coupling's neighbours are the number of such pairs that an atom of its first site has, on average.", "An element's sites are numbered as they come in the structure."], "caution": "Some of these results are doubtful; see the notes after them.", "values": {"curie_temperature_K": null, "mean_field_temperature_K": null, "curie_weiss_temperature_K": 66, "model_keeps_the_order": false, "magnon_bandwidth_meV": null, "mean_spins_with_what_they_induce_μB": {"Y1": 0.35, "Y4": 0.13}, "chief_couplings": [{"pair": "Y1–Y4", "distance_Å": 3.52, "neighbours": 2, "J_meV": 3.3}, {"pair": "Y1–Y4", "distance_Å": 3.82, "neighbours": 2, "J_meV": 2.1}, {"pair": "Y1–Y4", "distance_Å": 5.37, "neighbours": 2, "J_meV": -0.6}, {"pair": "Y1–Y1", "distance_Å": 3.56, "neighbours": 1, "J_meV": 9.1}, {"pair": "Y1–Y1", "distance_Å": 6.07, "neighbours": 2, "J_meV": 1.2}, {"pair": "Y1–Y1", "distance_Å": 8.29, "neighbours": 2, "J_meV": 0.7}, {"pair": "Y1–Y1", "distance_Å": 8.29, "neighbours": 2, "J_meV": -0.2}, {"pair": "Y4–Y4", "distance_Å": 3.7, "neighbours": 1, "J_meV": 1.8}, {"pair": "Y4–Y4", "distance_Å": 3.72, "neighbours": 1, "J_meV": -0.6}]}, "structure": {"cell": {"a": 17.966, "b": 5.251, "c": 7.116, "beta": 108.63}, "sites": [["Y", "4i", 0.0939, 0, 0.4662], ["Y", "4i", 0.1734, 0, 0.9788], ["Y", "4i", 0.3058, 0, 0.687], ["Y", "4i", 0.469, 0, 0.2257], ["Ag", "4i", 0.3179, 0, 0.2936], ["In", "2a", 0, 0, 0]], "relaxed_in": "r²SCAN", "starting_structure": "a calculated one from the Alexandria database"}, "ground_state": {"method": "r²SCAN", "program": "dft", "energy_above_hull_meV_per_atom": 33, "magnetic_order": "ferromagnetic", "kind_of_order_is_decided_in_this_method": false}, "notes_on_the_results": {"notes": ["No d or f shell in it has a moment of over 0.25 μB, so the model takes the atoms with the largest moments for its spins. Such moments needn't act as rigid spins, so its temperatures may be far off.", "In this calculation it is a metal.", "All of one atom's couplings add up to: Y1 +21.7, Y4 +10.8 meV. The model fades them out between 12 and 24 Å, and each sum is of the faded ones, though the chief couplings are given whole.", "Cooled in UppASD, the model ends in a spiral with a period of about 17 Å, 0.39 meV per spin below this order. That gain is 4.5% of the cooled state's energy. In that state the Y1–Y1 pairs at 6.07 Å that are parallel in this order have a mean cosine of −0.98, and the Y1–Y1 pairs at 12.79 Å that are parallel in this order have a mean cosine of −0.98.", "In a classical Monte Carlo (UppASD) the cooled state orders at 29 K, against 73 K in mean field. Since that state isn't the collinear order that was calculated, neither of its temperatures is given as a value. Couplings from small turns may not hold so far from the calculated order, so they suggest only that turning some spins would lower it. Moments this small change their size as they turn, which the model leaves out, so the temperatures may be wrong by a factor of two or more.", "The response is on a k-mesh of 315 points, with a smearing of 0.1 eV.", "A metal's distant couplings converge slowly. In our test on 142 metals of up to 16 atoms, by the force theorem, a k-mesh 1.5 times as fine, with the couplings faded out by 36 Å, changed the mean-field temperature by a median 1%. It changed those stiffnesses and magnon speeds that we would give as values by a median 3%, and one in ten by over 14%, and it reversed the order's stability against small turns in 9 of the metals.", "The remaining notes are on the crystal's structure and ground state.", "The crystal's relaxation moved far from the starting structure.", "The magnetic order is undecided, since the lowest states are too close to rank with confidence. DFT often gives a metal weak moments that the real one lacks, so this one's may not be real."]}, "run_times": {"this_property": ["r²SCAN single point (11 atoms, 48 k-points, spin-polarised, light settings): 19 s on 4 vCPUs (AMD EPYC).", "r²SCAN single point with exchange couplings (11 atoms, 315 k-points, spin-polarised): 45 min on 16 vCPUs (Intel Xeon).", "UppASD, classical Heisenberg Monte Carlo temperature scan with the model's ground state (4 spins and 1,465 couplings per cell, supercells of some thousands of spins): 15 min on 2 vCPUs (AMD EPYC).", "Together these used 12 vCPU-hours."]}}